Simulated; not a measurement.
{"formula": "Th6RuSn2", "space_group": "P-62m", "property": "orbital make-up of the electronic states", "method": {"name": "r²SCAN, with Löwdin's projections of the states", "program": "our DFT code", "known_error": "In our tests on 61 crystals, our DFT code and VASP agreed within 0.05 eV on a centre and 1 point on a share nine times in ten, but another choice of orbitals often changes a share by 10 to 60% of itself, and typically moves a centre by 0.1 eV, or by 0.3 for an early metal's d and 0.7 for a metal's p."}, "notes": ["Our DFT code projects the states on free atoms' orbitals, made orthogonal by Löwdin's method, and our own script averages over energy, so counts and shares are approximate.", "A shell's centre is the mean energy of the middle 80% of its filled states, over all its element's atoms, and its marks are the means around their 10% and 90% points. Its count includes its share of the bonds, so a formally empty shell has one too.", "Energies are from the Fermi level, and states are counted down to −12 eV, or −17 for Th 6d, Sn 5s and Sn 5p. A shell may have gaps between its marks, so its centre is a mean and needn't be a level. Weight in a distant band can pull a mark far out, and the centre too.", "Densities of states are of both spins, and are converged to about 5%, except beside narrow peaks and in dips. Those at the Fermi level are averaged over about 0.1 eV, so beside a steep edge they take in its tail.", "The rest of the states lies in shells that aren't named, such as most elements' outer s, or in no orbital, as between the atoms. Most metals' empty p shells aren't projected on, so their neighbours' counts and shares take in part of that weight.", "The d shell of Th is wide enough to take in part of the neighbours' states, so its weight in the filled states and at the Fermi level can be too high.", "The f shell of Th is empty in the free atom, so its count is mixed in from other states, and its weight in the filled states and at the Fermi level depends much on the projection.", "These states are calculated without spin–orbit coupling, which would split Sn 5p, Th 5f and Th 6d."], "values": {"filled_shells": {"Th 6d": {"electrons_per_atom": 2.9, "centre_eV": -1.7, "lower_mark_eV": -4.1, "upper_mark_eV": -0.3}, "Th 5f": {"electrons_per_atom": 0.4, "centre_eV": -1.21, "lower_mark_eV": -2.9, "upper_mark_eV": -0.2}, "Ru 4d": {"electrons_per_atom": 7.2, "centre_eV": -2.44, "lower_mark_eV": -3.2, "upper_mark_eV": -1.3}, "Sn 5s": {"electrons_per_atom": 1.3, "centre_eV": -7.35, "lower_mark_eV": -7.9, "upper_mark_eV": -5.1}, "Sn 5p": {"electrons_per_atom": 2.7, "centre_eV": -2.11, "lower_mark_eV": -3.5, "upper_mark_eV": -0.6}}, "states_at_the_fermi_level_per_eV_per_atom": 0.89, "mean_states_per_eV_per_atom_in_ranges_from_the_fermi_level": {"−1.5 to 0 eV": 1.02, "−0.3 to 0 eV": 0.96, "0 to 0.3 eV": 0.97, "0 to 1.5 eV": 1.23}, "shares_at_the_fermi_level_percent": {"Th 6d": 58, "Th 5f": 19, "Sn 5p": 8, "Ru 4d": 4, "Sn 5s": 1, "the rest": 11}, "states_at_the_fermi_level_per_eV_per_atom_of_its_element": {"Th 6d": 0.77, "Th 5f": 0.25, "Ru 4d": 0.33, "Sn 5s": 0.023, "Sn 5p": 0.33}}, "structure": {"cell": {"a": 8.677, "c": 4.016}, "sites": [["Th", "3f", 0.4087, 0, 0], ["Th", "3g", 0.7571, 0, 0.5], ["Ru", "1a", 0, 0, 0], ["Sn", "2d", "1/3", "2/3", 0.5]], "relaxed_in": "r²SCAN", "starting_structure": "a calculated one from the Alexandria database"}, "ground_state": {"method": "r²SCAN", "program": "our DFT code", "energy_above_hull_meV_per_atom": 13, "magnetic_order": "none"}, "notes_on_the_results": {"notes": ["Within 1.5 eV of the Fermi level the density of states, per eV and atom and averaged over about 0.1 eV, is highest (1.67) at +1.25 eV. Within 1.5 eV of the Fermi level it is lowest (0.43) at −1.25 eV."]}, "run_times": {"this_property": ["Our DFT code, r²SCAN single point with density of states (9 atoms, 225 k-points, 1,296-point k-mesh for the density of states): 61 s on 16 vCPUs (Intel Xeon)."]}}